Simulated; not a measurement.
{"formula": "TiSnO3", "space_group": "R-3", "property": "point defect", "of": {"defect": "In on Sn's site"}, "method": {"name": "r²SCAN+rVV10 supercell at one k-point, searched from several starting structures in PBEsol, corrected for its size, and set against HSE06's band edges", "program": "VASP 6.6.1, with our DFT code for the band edges and the permittivity, and pydefect 0.10.1 for the correction", "known_error": "Twenty donors' levels were 0.15 eV from measured ones on average, but the seven deeper than 0.1 eV were 0.4 off and the worst 1.4, and localised holes were up to 0.8 eV too deep; formation energies were 0.5 eV off for Schottky and Frenkel pairs, nearly all in halides, and a like calculation of neutral oxygen vacancies was 0.8 eV off."}, "notes": ["Charges from +1 to −1 were calculated, in a supercell of 60 atoms whose images lie 10.1 Å apart. There, at one mean-value k-point, away from Γ, VASP relaxed eight defect structures with PBEsol, and then, with r²SCAN+rVV10, the best at each charge that the defect held. A relaxation stops, often at its first step in the second functional, once it is predicted to gain under 4 meV more in the first or 8 meV in the second, and that gain is counted. One that runs out of steps may have up to 50 meV left. The size correction (after Kumagai and Oba) uses a static permittivity of 10 to 30 by axis.", "Only the nearest neighbours are listed, so longer bonds may be left out.", "The remaining notes are on the crystal's structure and ground state.", "The gap in r²SCAN+rVV10 is typically 20 to 30% too narrow, by our tests."], "caution": "Some of these results are doubtful; see the notes after them.", "structure": {"cell": {"a": 5.061, "c": 20.541}, "sites": [["Ti", "6c", 0, 0, 0.1701], ["Sn", "6c", 0, 0, 0.393], ["O", "18f", 0.0012, 0.3554, 0.5519]], "relaxed_in": "r²SCAN+rVV10", "starting_structure": "a calculated one from the Materials Project"}, "values": {"host_band_gap_eV": 1.89, "stable_charges": [0, -1], "further_charges_may_be_stable": true, "transition_levels": [{"charges": "0/-1", "above_valence_band_eV": 0.24, "below_conduction_band_eV": 1.65}], "formation_energy_with_fermi_level_at_valence_band_top_eV": {"0": 1.04, "-1": 1.29}, "formation_energy_with_fermi_level_in_mid_gap_eV": 0.34, "growth_for_these_energies": {"favours_the_defect": "most", "chemical_potentials_from_elements_at_0_K_eV": {"In": -0.39, "Sn": 0.0}, "in_equilibrium_with": ["the phases into which the crystal would decompose, in its place", "elemental Sn", "solid SnO₂ from the Materials Project", "solid TiO₂ from the Materials Project", "solid In₂TiO₅ from the Materials Project"]}, "unpaired_electrons": {"0": 1, "-1": 0}}, "ground_state": {"method": "r²SCAN+rVV10", "program": "our DFT code", "energy_above_hull_meV_per_atom": 27, "magnetic_order": "none"}, "notes_on_the_results": {"notes": ["Aligned by the mean electrostatic potential, HSE06's valence-band top lies 0.17 eV below r²SCAN+rVV10's, and its conduction-band bottom 0.53 eV above r²SCAN+rVV10's, whose gap is 1.19 eV with the supercell's settings. These values leave out spin–orbit coupling, which hardly changes the ground state's gap. Unless it is said below, a deep level stays put while those edges move, so its depth changes by that edge's shift.", "At the level (0/−1) the hole is localised on a single In (one with 3 O neighbours), though it is at the point of spreading. Its energy is taken from the orbital that it empties, in the distorted cell with that orbital filled, since r²SCAN would spread it out, and moves with the valence-band top from r²SCAN to HSE06. In our tests holes that spread this far over their neighbours came out 0.2 to 0.3 eV too deep in a cell of the usual size. So this acceptor may really be shallow. It isn't known whether the defect can turn positive, since no starting structure put a second hole into the first one's distortion.", "At a charge of −1, it has 3 O at 2.31 Å, where Sn had 3 O at 2.12 Å. At a charge of 0 the defect has the localised hole. 34% of its orbital is on one In. The In's 3 bonds to O, of 2.31 Å, shorten by between 0.18 and 0.21 Å. The In moves 0.31 Å relative to those neighbours.", "These energies put the crystal 27 meV per atom above its competing phases of other formulas, which is within the functional's error, so it is taken as level with them, which narrows the chemical potentials' range or fixes them.", "The following capture's numbers are only for information, and aren't settled, since the carrier is loosely trapped, and in GaN such a one's emission came out 0.8 eV too low. At a charge of 0 the defect can capture an electron from the conduction-band bottom, which frees 1.65 eV. The atoms then move, by 3.6 amu^½ Å in mass-weighted distance, and give 0.83 eV to phonons, so the emission peaks at 0.82 eV. Of that relaxation, 0.27 eV is the correction for the cell's size, mostly for the ions' polarisation beyond it. The motion and its forces are only those within the cell. By the forces that set off that motion, the phonons' mean energy is 53 meV, and so the Huang–Rhys factor is 16. That makes the band 0.49 eV wide at half its height in the cold, and 0.56 eV at 300 K. The two states' parabolas cross 0.20 eV up, which is the classical barrier to capture without light. Any error in HSE06's gap passes into these energies.", "O₂ is taken as no richer than at 1000 K and 1 bar, and all else is at 0 K. With the Fermi level less than 0.60 eV below the conduction-band bottom its energy is below zero, so it would form until it had pushed the Fermi level back."]}, "run_times": {"this_property": ["Our DFT code, r²SCAN single point, 2 runs (10 atoms): 6 s (81 k-points) and 10 s (256 k-points) on 4 vCPUs (AMD EPYC).", "Our DFT code, r²SCAN single point with band energies, 3 runs (10 atoms, 81 k-points): from 8 s (bands at 33 k-points) to 10 s (bands at 69 k-points) on 4 vCPUs (AMD EPYC), summing to 26 s.", "Our DFT code, HSE06 single point with band energies (10 atoms, 108 k-points, bands at 2 k-points): 52 s on 16 vCPUs (Intel Xeon).", "Our DFT code, r²SCAN single point with band energies (10 atoms, 196 k-points, bands at 4 k-points): 5 s on 4 vCPUs (AMD EPYC 9R45).", "Our DFT code, r²SCAN DFPT Γ-point phonons, permittivity and Born charges with their ground state (10 atoms, 108 k-points, further k-points of its own for the field's response): 67 s on 4 vCPUs (Intel Xeon 6975P-C).", "pydefect, finite-size charge corrections, 10 runs: 2 s each on 4 vCPUs, summing to 20 s.", "Its runs, timed or not, include those on the perfect crystal, and any on an element, but not those behind its hull of competing phases."]}}